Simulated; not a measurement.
{"formula": "Ca2Ir3Zn", "space_group": "R-3m", "property": "magnetic ground state among collinear orders", "method": {"name": "r²SCAN", "program": "dft", "known_error": "On metals with no moment on V to Ni or in an f shell in our tests, it told rightly whether a magnet has a net moment or is an antiferromagnet in 4 of 7, gave moments to 7 of 18 that have no magnetic order, and made weak magnets' moments several times too large. Its competing phases and elements may have used any of our builds. Put on one zero, their energies agreed within 0.13 meV per atom in nine of ten, but about one magnetic run in fifty ended in another state."}, "notes": ["The moments are spins alone, and a site's is that within a sphere whose radius is about 0.4 of its atom's shortest bond.", "The values with spin–orbit coupling rest on a further run, with no atom moved and the spins started along c. All the others leave it out."], "caution": "Some of these results are doubtful; see the notes after them.", "structure": {"cell": {"a": 5.39, "c": 12.699}, "sites": [["Ca", "6c", 0, 0, 0.3774], ["Ir", "9d", 0.5, 0, 0.5], ["Zn", "3a", 0, 0, 0]], "relaxed_in": "r²SCAN", "starting_structure": "a calculated one from the Alexandria database"}, "values": {"magnetic_order": "antiferromagnetic", "kind_of_order_is_decided_in_this_method": false, "net_moment_μB_per_formula_unit": 0.0, "site_moments_μB": {"Ir": [0.27, -0.27]}, "with_spin_orbit": {"sizes_of_spin_moments_μB": {"Ir": 0.0}}, "without_it_on_the_same_k_points": {"sizes_of_spin_moments_μB": {"Ir": 0.28}}, "list_of_orders": [{"order": "the ground state's order (spins opposed in all of the Ir–Ir pairs at 4.50 Å)", "energy_meV_per_magnetic_atom": -0.4}, {"order": "parallel spins", "energy_meV_per_magnetic_atom": 0}, {"order": "no moments", "energy_meV_per_magnetic_atom": 6.5}]}, "ground_state": {"method": "r²SCAN", "program": "dft", "energy_above_hull_meV_per_atom": 76}, "notes_on_the_results": {"notes": ["By their coarse meshes of k-points, the list's energies can be several meV off.", "The crystal lies 76 meV per atom above another structure of this formula, one from our own calculations in space group Pmna.", "The magnetic order is undecided, since the lowest states are too close to rank with confidence. One of them has a net moment of 0.7 μB per formula unit, and the values are for another. Spins are parallel out to 2.69 Å, and opposed in all of the Ir–Ir pairs at 4.51 Å and in none at 4.67 Å. The spins form alternating (001) layers, 4.2 Å apart. DFT often gives a metal weak moments that the real one lacks, so this one's may not be real.", "This is the lowest state found from eight collinear starts. The list's distances and energies, per Ir, are from rougher runs with fewer k-points, on the structure relaxed from parallel spins. With the two compared states relaxed and with the full k-points, this state lies 1.5 meV per Ir below parallel spins.", "The moments vanish in a run with spin–orbit coupling, so the magnetic order that is given may exist only without it."]}}